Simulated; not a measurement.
{"formula": "Zn2P2S6", "space_group": "C2/m", "property": "point defect", "of": {"defect": "Zn vacancy"}, "method": {"name": "HSE06 supercell at one k-point, with the atoms held where r²SCAN+rVV10 left them after a search in PBEsol, and corrected for its size", "program": "VASP 6.6.1, with our DFT code for the band gap and the permittivities, and pydefect 0.10.1 for the correction"}, "notes": ["Charges from +2 to −2 were calculated, in a supercell of 50 atoms whose images lie 10.2 Å apart. There, at one mean-value k-point, away from Γ, VASP relaxed 15 defect structures with PBEsol, and then, with r²SCAN+rVV10, the best at each charge that the defect held. A relaxation stops, often at its first step in the second functional, once it is predicted to gain under 4 meV more in the first or 8 meV in the second, and that gain is counted. One that runs out of steps may have up to 50 meV left. The size correction (after Kumagai and Oba) uses a static permittivity of 5.0 to 18.0 by axis.", "Only the nearest neighbours are listed, so longer bonds may be left out.", "The remaining notes are on the crystal's structure and ground state.", "The gap in r²SCAN+rVV10 is typically 20 to 30% too narrow, by our tests."], "caution": "Some of these results are doubtful; see the notes after them.", "values": {"host_band_gap_eV": 3.18, "stable_charges": null, "transition_levels": [{"charges": "0/-2", "above_valence_band_eV": null, "below_conduction_band_eV": null}]}, "structure": {"cell": {"a": 5.946, "b": 10.297, "c": 6.758, "beta": 106.93}, "sites": [["Zn", "4g", 0, 0.1674, 0], ["P", "4i", 0.4434, 0, 0.8303], ["S", "4i", 0.2505, 0, 0.2462], ["S", "8j", 0.2474, 0.3345, 0.2474]], "relaxed_in": "r²SCAN+rVV10", "starting_structure": "a calculated one from the Materials Project"}, "ground_state": {"method": "r²SCAN+rVV10", "program": "our DFT code", "energy_above_hull_meV_per_atom": 0, "magnetic_order": "none"}, "notes_on_the_results": {"notes": ["VASP then ran HSE06 on two of the defect's structures and on the perfect cell, with the atoms held. Those are the states that were stable in r²SCAN or might become so, and the hybrid hasn't tested any other charge. The valence-band top is the perfect cell's highest level, moved by r²SCAN's step from its k-point to the true top, and the gap of 3.2 eV is HSE06's by our DFT code.", "The study in r²SCAN has these doubts. A separate search, for the crystal's doping limits, found this defect lower, with a formation energy at the valence-band top of 8.92 eV at a charge of −4. So which charges are stable isn't settled, nor is any level or energy that this undercuts. Two or more of the vacancy's holes can bond the anions around it in many ways, and the search began from few of those. In our tests on cations' vacancies a wider one lowered some states by over 1 eV, and changed the stable charges of 25 of 38, mostly by adding a positive one low in the gap. So at the charges that hold that many holes the energy may be too high, and a stable charge or a level may be missing or wrong. The hybrid ran only on its structures, so a level beside a charge of −4 isn't settled here either.", "As the Fermi level rises through the gap, the defect's charge seems to go from 0 to −2. (0/−2) isn't settled: at a charge of −1, its hole might trap itself in so polar a crystal, and no distortion that would trap it was calculated. Whatever that state's energy, the charges 0 and −2 cross 0.47 eV above the valence-band top and 2.71 eV below the conduction-band bottom. The charge of 0 may not be stable at all, since the state at a charge of −1 may lie lower. No positive state was found to be stable in the gap.", "Counting from the valence-band top, the study from r²SCAN+rVV10's energies, in the same gap, has (0/−2) unsettled at 0.44 eV.", "At a charge of 0, one S atom nearby moves 1.1 Å, and then has 1 P at 2.15 Å and 1 S at 2.16 Å, while one other S atom moves 0.7 Å towards the site. At a charge of −2, its 6 nearest S (at first 2.55 Å away) move about 0.1 Å outwards.", "HSE06 often makes so wide a gap too narrow, by a few tenths of an eV or, in the widest, by over 2 eV, so levels may lie further from one edge or both than is given, and one just inside the true gap may be missed."], "on_the_method": {"known_error": "This sort of defect wasn't checked systematically, but donors' levels deeper than 0.1 eV were 0.3 eV from measured ones on average, and anion vacancies' 0.5 eV."}}, "run_times": {"this_property": ["Our DFT code, r²SCAN single point, 2 runs (10 atoms): 4 s (48 k-points) and 12 s (192 k-points) on 4 vCPUs.", "Our DFT code, r²SCAN single point with band energies, 3 runs (10 atoms, 48 k-points): from 10 s (bands at 54 k-points) to 14 s (bands at 119 k-points) on 4 vCPUs, summing to 37 s.", "Our DFT code, HSE06 single point with band energies (10 atoms, 48 k-points, bands at 6 k-points): 75 s on 16 vCPUs (AMD EPYC).", "Our DFT code, r²SCAN single point with band energies (10 atoms, 100 k-points, bands at 4 k-points): 10 s on 4 vCPUs (AMD EPYC).", "Our DFT code, r²SCAN DFPT Γ-point phonons, permittivity and Born charges with their ground state (10 atoms, 84 k-points, further k-points of its own for the field's response): 5 s on one H100 GPU.", "pydefect, finite-size charge corrections, 15 runs: 2 to 4 s each on 4 vCPUs (AMD EPYC), summing to 51 s.", "Its runs, timed or not, include those on the perfect crystal, and the semilocal search for the defect's structures."]}}